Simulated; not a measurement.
{"formula": "SmRh2", "space_group": "Fd-3m", "property": "relaxed structure and ground state", "method": {"name": "OFR2", "program": "VASP 6.6.1", "in_general": "The crystal is relaxed with density functional theory in VASP, a plane-wave PAW code, using OFR2, a meta-GGA functional that takes the density's Laplacian in place of the orbitals' kinetic energy, with spin. DFT starts from a learned potential's guess (PET-MAD or PET-OMat) where that lies near the starting structure, and from the starting structure too where the guess goes far. A few collinear magnetic orders are tried wherever a moment survives, and the relaxation keeps the starting symmetry unless such an order lowers it. All this is at 0 K, for perfectly ordered crystals, without zero-point energy, spin–orbit coupling, a Hubbard U or long-range dispersion forces. VASP gives the energies, forces and stresses, and our own optimiser moves the atoms and the cell, with the stress corrected for the finite cutoff. In our tests 14 of 17 magnets with up to four atoms gave a result, for 4 to 38 core-hours each, and most larger ones hadn't after three hours on 16 CPUs. Its stress missed its energy's slope by enough to move the volumes of elemental H, Mn and Fe by 4 to 5%, and its forces on Zr were noisy by up to 0.08 eV/Å. Two elements that it doesn't take here converged in it to energies that seem too low by over 0.1 eV per atom, and a compound could do the same.", "caveats": ["Holding 4f in the core can leave false steps in formation energy against La and Lu, which keep it in the valence. We haven't measured them in OFR2. A frozen 4f shell overstates the lanthanides' contraction. In our r²SCAN tests against measured cells, insulators' volumes were typically 2% too large with Pr or Nd and 1 to 2% too small with Dy to Tm, against 0.5% too large with Y, La or Lu.", "In our tests this functional took one or more elements, which it isn't run on, to energies that seem too low by over 0.1 eV per atom. A compound could do the same.", "Our PAW files hold the 4f electrons of Sm in the core, as those of a trivalent ion, so its 4f moments and levels are left out unless a method treats that shell by name."]}, "notes": ["Sm is calculated as trivalent, with its 4f electrons held in the core, so their moment and levels are left out.", "Holding 4f in the core can leave false steps in formation energy against La and Lu, which keep it in the valence. We haven't measured them in OFR2. A frozen 4f shell overstates the lanthanides' contraction. In our r²SCAN tests against measured cells, insulators' volumes were typically 2% too large with Pr or Nd and 1 to 2% too small with Dy to Tm, against 0.5% too large with Y, La or Lu."], "values": {"volume_Å3_per_atom": 17.68, "density_g_per_cm3": 11.15, "formation_energy_eV_per_atom": -0.701, "band_gap_eV": 0.0, "magnetic_order_without_4f_moments": "none"}, "structure": {"origin_choice": 2, "cell": {"a": 7.514}, "sites": [["Sm", "8a", 0.125, 0.125, 0.125], ["Rh", "16d", 0.5, 0.5, 0.5]], "relaxed_in": "OFR2", "starting_structure": "a measured one from the Crystallography Open Database", "before_relaxation": {"space_group": "Fd-3m", "origin_choice": 2, "cell": {"a": 7.54}, "sites": [["Sm", "8a", 0.125, 0.125, 0.125], ["Rh", "16d", 0.5, 0.5, 0.5]]}}, "measured": ["Measured at an unlisted temperature: a = 7.540 Å (Zeitschrift für Metallkunde 64, 197, 1973; COD 1538084). The relaxed volume is 1.0% smaller."], "notes_on_the_results": {"notes": ["Relaxed SmRh₂: space group Fd-3m, 6 atoms in the primitive cell, 17.68 Å³ per atom, 11.15 g/cm³", "Neighbours: Sm has 12 Rh at 3.12 Å and 4 Sm at 3.25 Å. Rh has 6 Rh at 2.66 Å and 6 Sm at 3.12 Å [icosahedron].", "Formation energy: −0.701 eV per atom, from rhombohedral Sm (space group R-3m) and fcc Rh (space group Fm-3m).", "Magnetism: no moments. No lower state came from starting with parallel spins. Sm's 4f moment is left out, since its 4f electrons are held in the core.", "Band gap (OFR2): none, so it is a metal. The density of states at the Fermi level, averaged over about 0.1 eV, is 0.46 per eV per atom."]}, "run_times": {"this_calculation": ["The learned potential PET-OMat, first guess at the structure, which DFT may not use (6 atoms): 7 s on 4 vCPUs (AMD EPYC).", "VASP, OFR2 single point, 4 runs (6 atoms): from 70 s (6×6×6 k-mesh, light settings) to 1.7 min (432 k-points) on 4 vCPUs, summing to 5.7 min.", "The learned potential PET-OMat, finite-difference Hessian to precondition DFT's relaxation (6 atoms): 11 s on 4 vCPUs (AMD EPYC).", "VASP, OFR2 relaxation (6 atoms, 6×6×6 k-mesh, 3 steps): 2.9 min on 4 vCPUs (Intel Xeon).", "VASP, OFR2 single point with band energies (6 atoms, 432 k-points, bands at 45 k-points): 2.4 min on 4 vCPUs (Intel Xeon).", "Together these used 45 vCPU-minutes."]}}